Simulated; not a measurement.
{"formula": "Na2UTe2O10", "space_group": "C2/m", "property": "infrared spectrum", "method": {"name": "r²SCAN, from the harmonic vibrations at Γ and the Born charges", "program": "dft", "known_error": "In our tests of r²SCAN on 200 measured infrared and Raman lines of 41 crystals, half of the frequencies were within 1.6% and nine in ten within 7%, soft ones worst, but no intensity was compared with a measurement."}, "notes": ["By symmetry, the optical modes are 14Ag + 7Bg, seen in Raman spectra alone; and 7Au + 14Bu, seen in infrared spectra alone.", "Only a few kinds of bond are examined in naming a mode's motion, so it may also stretch others.", "The lines are at their harmonic, transverse frequencies. Stability away from Γ wasn't calculated. Intensities are areas, averaged over directions and for a mole of the formula as it's written. A relative one has the largest as 100, and is null where symmetry forbids the line. Brackets give the direction of the field that is absorbed. Only the main shares of the kinetic energy are given.", "In our test on UO₂F₂, two programs' U–O stretches differed by 5 to 7%.", "The values leave out spin–orbit coupling.", "The remaining notes are on the crystal's structure and ground state.", "Where empty 5f levels set the gap, that in r²SCAN can be far narrower than a hybrid functional's, and we haven't tested it against measurement.", "With spin–orbit coupling a gap in r²SCAN is usually too narrow, so it needn't be nearer the real one than the gap without."], "caution": "Some of these results are doubtful; see the notes after them.", "structure": {"cell": {"a": 12.559, "b": 3.894, "c": 8.565, "beta": 91.88}, "sites": [["Na", "4i", 0.282, 0, 0.2128], ["U", "2a", 0, 0, 0], ["Te", "4i", 0.4337, 0, 0.6477], ["O", "4i", 0.0486, 0, 0.3109], ["O", "4i", 0.1435, 0, 0.9816], ["O", "4i", 0.2943, 0, 0.693], ["O", "4i", 0.416, 0, 0.422], ["O", "4i", 0.4997, 0, 0.8544]], "relaxed_in": "r²SCAN", "starting_structure": "a calculated one from the Open Quantum Materials Database"}, "values": {"infrared_active_lines": 21, "strongest_line_cm-1": 434, "its_intensity_km_per_mol": 1820, "total_intensity_km_per_mol": 9688, "highest_polar_longitudinal_frequency_cm-1": 896, "lines": [{"frequency_cm-1": 69, "symmetry": "Ag", "relative_intensity": null, "raman_active": true, "kinetic_energy": "O 56%, Te 43%"}, {"frequency_cm-1": 94, "symmetry": "Bu (⊥ b)", "relative_intensity": 0, "raman_active": false, "kinetic_energy": "U 49%, Te 29%, O 19%"}, {"frequency_cm-1": 94, "symmetry": "Bg", "relative_intensity": null, "raman_active": true, "kinetic_energy": "Te 60%, Na 23%, O 17%"}, {"frequency_cm-1": 113, "symmetry": "Au (∥ b)", "relative_intensity": 0, "raman_active": false, "kinetic_energy": "U 49%, Te 25%"}, {"frequency_cm-1": 124, "symmetry": "Bu (⊥ b)", "relative_intensity": 1, "raman_active": false, "kinetic_energy": "Na 77%, U 18%"}, {"frequency_cm-1": 132, "symmetry": "Ag", "relative_intensity": null, "raman_active": true, "kinetic_energy": "Na 85%"}, {"frequency_cm-1": 146, "symmetry": "Au (∥ b)", "relative_intensity": 0, "raman_active": false, "kinetic_energy": "Na 69%, Te 23%"}, {"frequency_cm-1": 147, "symmetry": "Bg", "relative_intensity": null, "raman_active": true, "kinetic_energy": "Na 59%, Te 32%"}, {"frequency_cm-1": 152, "symmetry": "Ag", "relative_intensity": null, "raman_active": true, "kinetic_energy": "Na 91%"}, {"frequency_cm-1": 158, "symmetry": "Bu (⊥ b)", "relative_intensity": 13, "raman_active": false, "kinetic_energy": "Na 47%, O 25%"}, {"frequency_cm-1": 164, "symmetry": "Bu (⊥ b)", "relative_intensity": 13, "raman_active": false, "kinetic_energy": "Na 47%, U 21%, O 19%"}, {"frequency_cm-1": 177, "symmetry": "Ag", "relative_intensity": null, "raman_active": true, "kinetic_energy": "O 79%, Te 19%"}, {"frequency_cm-1": 206, "symmetry": "Bu (⊥ b)", "relative_intensity": 5, "raman_active": false, "kinetic_energy": "O 88%"}, {"frequency_cm-1": 218, "symmetry": "Bg", "relative_intensity": null, "raman_active": true, "kinetic_energy": "O 98%"}, {"frequency_cm-1": 223, "symmetry": "Bg", "relative_intensity": null, "raman_active": true, "kinetic_energy": "O 93%"}, {"frequency_cm-1": 225, "symmetry": "Ag", "relative_intensity": null, "raman_active": true, "kinetic_energy": "O 61%, Te 28%"}, {"frequency_cm-1": 237, "symmetry": "Ag", "relative_intensity": null, "raman_active": true, "kinetic_energy": "O 76%, Te 21%"}, {"frequency_cm-1": 252, "symmetry": "Bu (⊥ b)", "relative_intensity": 12, "raman_active": false, "kinetic_energy": "O 93%"}, {"frequency_cm-1": 257, "symmetry": "Au (∥ b)", "relative_intensity": 21, "raman_active": false, "kinetic_energy": "O 87%"}, {"frequency_cm-1": 285, "symmetry": "Bu (⊥ b)", "relative_intensity": 26, "raman_active": false, "kinetic_energy": "O 92%"}, {"frequency_cm-1": 286, "symmetry": "Au (∥ b)", "relative_intensity": 68, "raman_active": false, "kinetic_energy": "O 86%"}, {"frequency_cm-1": 289, "symmetry": "Ag", "relative_intensity": null, "raman_active": true, "kinetic_energy": "O 80%, Te 18%"}, {"frequency_cm-1": 323, "symmetry": "Bg", "relative_intensity": null, "raman_active": true, "kinetic_energy": "O 86%"}, {"frequency_cm-1": 325, "symmetry": "Au (∥ b)", "relative_intensity": 28, "raman_active": false, "kinetic_energy": "O 88%"}, {"frequency_cm-1": 326, "symmetry": "Bu (⊥ b)", "relative_intensity": 23, "raman_active": false, "kinetic_energy": "O 77%, Te 17%"}, {"frequency_cm-1": 336, "symmetry": "Ag", "relative_intensity": null, "raman_active": true, "kinetic_energy": "O 83%"}, {"frequency_cm-1": 349, "symmetry": "Bu (⊥ b)", "relative_intensity": 1, "raman_active": false, "kinetic_energy": "O 87%"}, {"frequency_cm-1": 411, "symmetry": "Ag", "relative_intensity": null, "raman_active": true, "kinetic_energy": "O 69%, Te 30%"}, {"frequency_cm-1": 425, "symmetry": "Bg", "relative_intensity": null, "raman_active": true, "kinetic_energy": "O 98%"}, {"frequency_cm-1": 434, "symmetry": "Au (∥ b)", "relative_intensity": 100, "raman_active": false, "kinetic_energy": "O 96%"}, {"frequency_cm-1": 556, "symmetry": "Bu (⊥ b)", "relative_intensity": 29, "raman_active": false, "kinetic_energy": "O 92%", "motion": "stretches Te–O"}, {"frequency_cm-1": 558, "symmetry": "Ag", "relative_intensity": null, "raman_active": true, "kinetic_energy": "O 100%", "motion": "stretches Te–O"}, {"frequency_cm-1": 595, "symmetry": "Bu (⊥ b)", "relative_intensity": 85, "raman_active": false, "kinetic_energy": "O 84%, Te 16%", "motion": "stretches Te–O"}, {"frequency_cm-1": 688, "symmetry": "Ag", "relative_intensity": null, "raman_active": true, "kinetic_energy": "O 99%", "motion": "stretches Te–O"}, {"frequency_cm-1": 691, "symmetry": "Au (∥ b)", "relative_intensity": 28, "raman_active": false, "kinetic_energy": "O 99%", "motion": "stretches Te–O"}, {"frequency_cm-1": 691, "symmetry": "Bg", "relative_intensity": null, "raman_active": true, "kinetic_energy": "O 99%", "motion": "stretches Te–O"}, {"frequency_cm-1": 699, "symmetry": "Bu (⊥ b)", "relative_intensity": 4, "raman_active": false, "kinetic_energy": "O 97%", "motion": "stretches Te–O"}, {"frequency_cm-1": 724, "symmetry": "Ag", "relative_intensity": null, "raman_active": true, "kinetic_energy": "O 95%", "motion": "stretches Te–O"}, {"frequency_cm-1": 810, "symmetry": "Ag", "relative_intensity": null, "raman_active": true, "kinetic_energy": "O 95%", "motion": "stretches Te–O and U–O"}, {"frequency_cm-1": 817, "symmetry": "Bu (⊥ b)", "relative_intensity": 36, "raman_active": false, "kinetic_energy": "O 90%", "motion": "stretches Te–O"}, {"frequency_cm-1": 838, "symmetry": "Ag", "relative_intensity": null, "raman_active": true, "kinetic_energy": "O 92%", "motion": "stretches Te–O"}, {"frequency_cm-1": 838, "symmetry": "Bu (⊥ b)", "relative_intensity": 35, "raman_active": false, "kinetic_energy": "O 87%", "motion": "stretches U–O"}]}, "ground_state": {"method": "r²SCAN", "program": "dft", "energy_above_hull_meV_per_atom": 28, "magnetic_order": "none"}, "notes_on_the_results": {"notes": ["The second strongest line, at 595 cm⁻¹, is 85% as strong as the strongest, so a small error could make them change places.", "The Born charges, as means over directions and each element's atoms, are 1.20 for Na, 5.31 for U, 5.10 for Te and −1.79 for O. A line's dipole needn't follow from the mean Born charges, since their principal values run from 3.28 to 6.30 for Te and from −3.88 to −0.68 for O."]}, "run_times": {"this_property": ["r²SCAN DFPT Γ-point phonons, permittivity and Born charges with their ground state (15 atoms, 96 k-points, 256-point k-mesh for the field's response in a reduced basis): 11 min on 16 vCPUs (AMD EPYC)."]}}